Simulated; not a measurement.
{"formula": "CsSn5Cl11", "space_group": "C2/m", "property": "electric field gradients and quadrupole couplings", "method": {"name": "r²SCAN+rVV10", "program": "dft", "known_error": "In our tests on 74 crystals, 83 quadrupole couplings of various elements lay typically 10% from the measured ones, and within 25% four times in five, though small ones can be far off."}, "notes": ["The gradients are for atoms at rest. Vzz is the tensor's principal value of largest size. A coupling is the size of eQVzz/h, for the isotope's tabulated quadrupole moment Q (Stone, IAEA, INDC(NDS)-0833, 2021). A site's number counts its element's sites in the structure's order.", "Spin–orbit coupling is left out, which can move the gradients at and beside Sn. In our tests it moved some heavy elements' by next to nothing, and Bi's in Bi₂Se₃ by over half.", "The remaining notes are on the crystal's structure and ground state.", "The gap of a halide in r²SCAN+rVV10 is typically 25 to 35% too narrow, by our tests."], "caution": "Some of these results are doubtful; see the notes after them.", "structure": {"cell": {"a": 11.693, "b": 12.98, "c": 7.028, "beta": 109.55}, "sites": [["Cs", "2a", 0, 0, 0], ["Sn", "2b", 0, 0.5, 0], ["Sn", "8j", 0.1916, 0.1738, 0.7059], ["Cl", "2c", 0, 0, 0.5], ["Cl", "4i", 0.3118, 0, 0.618], ["Cl", "8j", 0.1122, 0.233, 0.2977], ["Cl", "8j", 0.1688, 0.3703, 0.8948]], "relaxed_in": "r²SCAN+rVV10", "starting_structure": "a calculated one from the Alexandria database"}, "values": {"sites": {"Cs": {"Vzz_1e21_V_per_m2": -6.53, "asymmetry": 0.87, "isotope": "133Cs", "quadrupole_coupling_size_MHz": 0.542, "highest_NQR_line_MHz": 0.107}, "Sn1": {"Vzz_1e21_V_per_m2": -5.1, "asymmetry": 0.79}, "Sn2": {"Vzz_1e21_V_per_m2": -8.32, "asymmetry": 0.58}, "Cl1": {"Vzz_1e21_V_per_m2": -4.45, "asymmetry": 0.15, "Vzz_axis": "at 77° to its shortest bond (to Sn)", "isotope": "35Cl", "quadrupole_coupling_size_MHz": 8.8, "highest_NQR_line_MHz": 4.42}, "Cl2": {"Vzz_1e21_V_per_m2": 3.68, "asymmetry": 0.48, "Vzz_axis": "along b", "isotope": "35Cl", "quadrupole_coupling_size_MHz": 7.26, "highest_NQR_line_MHz": 3.76}, "Cl3": {"Vzz_1e21_V_per_m2": -8.51, "asymmetry": 0.93, "Vzz_axis": "at 88° to its shortest bond (to Sn)", "isotope": "35Cl", "quadrupole_coupling_size_MHz": 16.8, "highest_NQR_line_MHz": 9.55}, "Cl4": {"Vzz_1e21_V_per_m2": -7.17, "asymmetry": 0.47, "Vzz_axis": "at 83° to its shortest bond (to Sn)", "isotope": "35Cl", "quadrupole_coupling_size_MHz": 14.2, "highest_NQR_line_MHz": 7.34}}}, "ground_state": {"method": "r²SCAN+rVV10", "program": "dft", "energy_above_hull_meV_per_atom": 66, "magnetic_order": "none"}, "notes_on_the_results": {"notes": ["By Löwdin's projections, Cl1's p orbital along the axis of Vzz holds 1.88 electrons, and the two across it 1.81 each on average; Cl3's p orbital along the axis of Vzz holds 1.92 electrons, and the two across it 1.75 each on average; Cl4's p orbital along the axis of Vzz holds 1.90 electrons, and the two across it 1.77 each on average. These counts move charge from anions to cations, so they compare only between sites with like neighbours, and to about 0.03 electron. In our tests an imbalance of under 0.2 electron followed the gradient poorly.", "Where the asymmetry is near 1, Vzz's sign and axis say little."]}, "run_times": {"this_property": ["r²SCAN+rVV10 single point with electric field gradients (17 atoms, 90 k-points): 16 s on 16 vCPUs (Intel Xeon).", "r²SCAN+rVV10 single point (17 atoms, 90 k-points): 19 s on 16 vCPUs (Intel Xeon).", "Together these used 9.3 vCPU-minutes."]}}